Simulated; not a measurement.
{"subject": "Diffusion of one W adatom at an A step (with a square microfacet) of Mg(0001)", "series": ["Adatoms at an A step (with a square microfacet) of Mg(0001), in which the adatom changes", "W adatoms at an A step (with a square microfacet) of metals' close-packed faces, in which the substrate's metal changes"], "substrate": "The cell has Mg₁₀₈ and one adatom, in 9.53 × 22.60 Å at 90°, and is 26.3 Å high. It was cut from the hcp crystal (a = 3.177 Å in r²SCAN+rVV10, and r²SCAN+rVV10's c/a of 1.618), with close-packed rows along x, and its lowest 54 atoms are held. The slab is the vicinal (1 0 -1 8) face, whose straight steps have no kinks and lie only four or five rows apart. The clean slab was relaxed in each semilocal method, also from one random shake, which found nothing lower by over 0.02 eV. No other reconstruction was tried, whatever the real face does.", "method": {"r²SCAN+rVV10": "Plane-wave PAW in the DFT code, with a cutoff of 450 eV (the middle of a smooth one), 4 × 2 k-points shifted off Γ, Gaussian smearing of 0.15 eV extrapolated to zero, and a dipole correction. Spin is collinear, with a free moment. Each site and saddle is converged to 0.03 eV/Å on DFT's own forces, and each saddle's DFT curvature along its path is negative or nearly zero, unless a doubt says otherwise. Forces had an SCF tolerance of 1e-6 eV an atom, which is looser than the default. Each energy had the default, and the program's search for lower electronic states.", "PBEsol": "Converged in the same way at its own lattice constant (-0.0%), with a cutoff of 420 eV. Its points began at r²SCAN+rVV10's, and it had no search of its own for other sites or paths.", "RPBE": "Converged in the same way at its own lattice constant (+1.7%), with a cutoff of 420 eV. Its points began at r²SCAN+rVV10's, and it had no search of its own for other sites or paths.", "search": "The learned potential PET-MAD-S v1.6.0 and then PET-OMat-S v1.0.0, corrected to this case's 18 r²SCAN+rVV10 points, proposed the structures. From 22 unlike places it found 1 site and traced 1 path between sites. Exchange with the surface's atoms isn't covered. Every energy here is DFT's, but which sites a saddle joins, and the stability of each point in other directions, rest on that corrected potential.", "left_out": "The energies have no zero-point or thermal part, and no spin–orbit coupling. The cell is neutral, and the surface has no defects but those named."}, "known_errors": ["Against 5 measured barriers along steps, r²SCAN+rVV10's median error is 35% (0.27 eV), and against 10 measured Ehrlich–Schwoebel barriers it is 0.15 eV (120% of their mean size), with 0.68 eV the worst. PBEsol's are 39% and 136%, and RPBE's 30% and 98%. Always guessing the median measured value would err by 18% and 0.05 eV (44%), so both miss our marks. It was noticed afterwards that one measured descent probably counts from a trap at the step's brink. Counted so, r²SCAN+rVV10's median error falls to 0.10 eV (85%), which still misses. Real steps have kinks, at which descent can be easier. On flat faces, mostly of metals, r²SCAN+rVV10's barriers have a median error of 26% against 87 measurements, which misses our mark of 20%.", "Against 26 measured adsorption energies of metal atoms, nearly all on metals, r²SCAN+rVV10's median error is 26% (0.53 eV; always guessing the measured median gives 15%), and it binds too strongly in 21. That misses our mark of 10%.", "A harder search from other starts, begun on another potential, was made for 7 random cases of this sort (1 slower one had not ended, and may do worse). It changed none of 27 barriers by over 0.03 eV, and 1 more had a value in only one of the searches. Rearranged structures are only met by chance, and it met one over 0.1 eV below the usual search's lowest in none of those cases.", "In 4 random cases at steps, one more layer with a finer k-mesh and more vacuum changed barriers by a mean of 0.02 eV (4% of their mean size) and at most 0.05 eV, and adsorption energies by a mean of 0.01 eV (1% or less of their mean size) and at most 0.01 eV. It changed one case's Ehrlich–Schwoebel barriers by more, from +0.09 to -0.06 eV by a hop, and from -0.07 to -0.16 by exchange. Wider terraces weren't tried. "], "meanings": "An adsorption energy is from the clean slab and the free atom, and is negative where the atom binds. The terrace's hop runs along the step, between the first and second rows behind the edge's own. A barrier for descending counts from the lowest site at the brink, or from the terrace's if the brink has none. An Ehrlich–Schwoebel barrier is the descent's saddle less that of the terrace's hop. In an exchange the adatom takes the place of an atom of the edge, and pushes it out to the step's foot. Exchange on the terrace and along the foot isn't covered, though on some (100) faces it is the terrace's easier move.", "doubts": ["Some of these results are doubtful; see the notes after them."], "energies_eV": {"barrier for hopping along the step's foot": {"r²SCAN+rVV10": 0.465, "PBEsol": 0.461, "RPBE": 0.444}, "adsorption energy at the step's foot": {"r²SCAN+rVV10": -3.471, "PBEsol": -3.925, "RPBE": -3.116}, "adsorption energy in the rearranged structure": {"r²SCAN+rVV10": -5.333}}, "not_found": ["r²SCAN+rVV10 has no barrier for hopping on the terrace, as its search found no stable site or no path for that.", "r²SCAN+rVV10 has no barrier for descending by a hop, as its search found no stable site or no path for that."], "agreement_between_methods": ["The barrier for hopping along the step's foot spans 0.021 eV among these 3 methods, or 5% of their mean size.", "The adsorption energy at the step's foot spans 0.809 eV among these 3 methods, or 23% of their mean size.", "They agree on the sign of each energy that more than one of them gives."], "rates_per_second": {"about": "At 25, 100, 250 and 400 °C, for crossing one copy of that saddle from the site that its barrier counts from, by transition-state theory with no tunnelling or recrossing. Every method takes r²SCAN+rVV10's prefactors, which treat the adatom alone, on a held slab, as a quantum harmonic oscillator. The prefactors haven't been checked against measurements, and an error of 0.1 eV in a barrier changes a rate 49-fold at 25 °C and 5.6-fold at 400 °C.", "hopping along the step's foot": {"prefactor": "2.0e12, 2.0e12, 2.0e12, 2.0e12 (from vibrations of 2.1, 2.3 and 2.5 THz at the site, and 2.2 and 2.7 THz across the saddle)", "r²SCAN+rVV10": "2.8e4, 1.1e6, 6.7e7, 6.6e8", "PBEsol": "3.3e4, 1.2e6, 7.3e7, 7.1e8", "RPBE": "6.3e4, 2.0e6, 1.1e8, 9.6e8", "fastest_over_slowest": "2.3, 1.9, 1.6, 1.4"}}, "sites_and_saddles_in_r²SCAN+rVV10": {"site at the step's foot": {"nearest_neighbours_A": "2 Mg at 2.80, 1 Mg at 2.89, 1 Mg at 2.90, 1 Mg at 2.97", "distance_beyond_the_edge's_row_A": 2.58, "height_over_the_edge's_row_A": -0.37, "most_displaced_atom_of_the_slab": "Mg, by 0.21 Å", "adatom's_Hirshfeld_moment_muB": 3.8, "cell's_moment_muB": 4.16, "change_in_the_work_function_eV": 0.05, "atoms_around_the_adatom_A": "W 0.00 0.00 0.00; Mg 1.65 -0.03 -2.26; Mg -1.67 -0.03 -2.25; Mg 1.58 -2.42 -0.12; Mg -1.61 -2.41 -0.12; Mg -0.01 2.58 -1.47; Mg -0.01 -2.65 -2.81"}, "saddle along the step's foot": {"nearest_neighbours_A": "1 Mg at 2.67, 1 Mg at 2.89, 2 Mg at 2.98", "distance_beyond_the_edge's_row_A": 3.06, "height_over_the_edge's_row_A": -0.5, "most_displaced_atom_of_the_slab": "Mg, by 0.51 Å", "adatom's_Hirshfeld_moment_muB": 3.96, "cell's_moment_muB": 3.97, "change_in_the_work_function_eV": 0.05, "adatom's_rough_share_of_the_motion_along_the_path": 0.76, "atoms_around_the_adatom_A": "W 0.00 0.00 0.00; Mg 0.00 -0.61 -2.60; Mg 0.00 -2.88 -0.16; Mg -1.54 2.10 -1.44; Mg 1.54 2.10 -1.44; Mg 3.07 -0.52 -1.93; Mg -3.07 -0.52 -1.93"}, "rearranged structure": {"nearest_neighbours_A": "1 Mg at 2.75, 1 Mg at 2.97, 1 Mg at 2.98, 2 Mg at 2.99, 1 Mg at 3.00, 1 Mg at 3.01, 1 Mg at 3.05, 1 Mg at 3.07, 2 Mg at 3.10", "distance_beyond_the_edge's_row_A": 1.98, "height_over_the_edge's_row_A": -2.65, "most_displaced_atom_of_the_slab": "Mg, by 4.94 Å, with its neighbours 1 W at 2.75, 1 Mg at 2.92, 1 Mg at 3.00, 1 Mg at 3.06 Å", "adatom's_Hirshfeld_moment_muB": 1.85, "cell's_moment_muB": 2.31, "change_in_the_work_function_eV": -0.05, "atoms_around_the_adatom_A": "W 0.00 0.00 0.00; Mg -1.17 0.27 2.48; Mg 1.57 1.43 -2.06; Mg -1.50 1.43 -2.13; Mg -1.48 -2.54 -0.53; Mg 0.04 -1.15 -2.76; Mg 1.46 2.47 0.86; Mg 0.19 -2.27 1.98; Mg 3.04 -0.01 0.23; Mg 1.61 -2.55 -0.57; Mg -1.55 2.61 0.64; Mg -3.10 0.02 0.12"}}, "clean_surface": {"work_function_eV": {"r²SCAN+rVV10": 3.79, "PBEsol": 3.72, "RPBE": 3.6}}, "free_atom": {"moment_muB": {"r²SCAN+rVV10": 6.0, "PBEsol": 6.0, "RPBE": 6.0}, "note": "Each is that method's lowest state, while the real atom has 4 unpaired electrons (by ASE's table)."}, "notes_on_the_results": {"doubts": ["The search met a structure in which the atom has gone beneath the surface, or displaced or reacted with its atoms, and which is 1.86 eV lower in r²SCAN+rVV10. So any barriers are those of a metastable adatom, and the barrier to that structure, which wasn't calculated, may be lower."]}, "run_times": ["r²SCAN+rVV10 relaxation of a bulk metal in the DFT code (2 atoms): 15 s on 8 vCPUs (AMD EPYC).", "r²SCAN+rVV10 relaxation of a clean slab (108 atoms): 662 s on 16 vCPUs (Intel Xeon 6975P-C).", "search for sites and paths on the learned potential PET-MAD-S v1.6.0 (109 atoms): 844 s on 8 vCPUs (Intel Xeon).", "r²SCAN+rVV10 single points that steer the search in the DFT code, 8 runs (109 atoms): 14 to 26 s each on one H100.", "search for sites and paths on the learned potential PET-OMat-S v1.0.0, corrected to the DFT points so far, 3 runs (109 atoms): 53 to 309 s each on 8 vCPUs (AMD EPYC, Intel Xeon).", "r²SCAN+rVV10 points that settle a minimum, and its search for lower states, in the DFT code, 2 runs (109 atoms): 35 to 39 s each on one H100.", "r²SCAN+rVV10 points that settle a saddle, and its search for lower states, in the DFT code (109 atoms): 50 s on one H100.", "r²SCAN+rVV10 single point of a clean slab, with the search for lower states, in the DFT code (108 atoms): 617 s on 16 vCPUs (AMD EPYC).", "r²SCAN+rVV10 states of a free atom in the DFT code (1 atoms): 31 s on 8 vCPUs (AMD EPYC).", "r²SCAN+rVV10 single points for the adatom's vibrations in the DFT code, 2 runs (109 atoms): 42 to 44 s each on one H100.", "PBEsol relaxation of a bulk metal in the DFT code (2 atoms): 7 s on 8 vCPUs (AMD EPYC).", "PBEsol relaxation of a clean slab, 2 runs (108 atoms): 31 to 399 s each on 16 vCPUs (AMD EPYC, AMD EPYC 9755).", "PBEsol single point of a clean slab, with the search for lower states, in the DFT code (108 atoms): 446 s on 16 vCPUs (Intel Xeon 6975P-C).", "PBEsol states of a free atom in the DFT code (1 atoms): 13 s on 8 vCPUs (AMD EPYC).", "PBEsol points that settle a minimum, and its search for lower states, in the DFT code (109 atoms): 31 s on one H100.", "PBEsol points that settle a saddle, and its search for lower states, in the DFT code (109 atoms): 42 s on one H100.", "RPBE relaxation of a bulk metal in the DFT code (2 atoms): 7 s on 8 vCPUs (AMD EPYC).", "RPBE relaxation of a clean slab, 2 runs (108 atoms): 67 to 487 s each on 16 vCPUs (Intel Xeon).", "RPBE single point of a clean slab, with the search for lower states, in the DFT code (108 atoms): 505 s on 16 vCPUs (AMD EPYC 9755).", "RPBE states of a free atom in the DFT code (1 atoms): 13 s on 8 vCPUs (AMD EPYC).", "RPBE points that settle a minimum, and its search for lower states, in the DFT code (109 atoms): 35 s on one H100.", "RPBE points that settle a saddle, and its search for lower states, in the DFT code (109 atoms): 57 s on one H100."]}